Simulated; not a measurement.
{"material": "amorphous SiO₂/largely crystalline HfO₂ with an oxide layer of 50% Mo and 50% Zr", "family": "dipole layers between amorphous silica and largely crystalline hafnia", "design": {"dopant": "Zr", "codopant": "Mo", "share": 50}, "added_cations_1e14_per_cm2": {"Mo": 3.63, "Zr": 3.63}, "method": "Learned potentials made this structure. NEP89 quenched the two films, and PET-MAD relaxed them, and then, with every mass set to 25 u, melted the middle of the stack at 5000 K, held it at 3200 K for 4.5 ps, cooled it to 1400 K in 9 ps and then to 100 K, and relaxed it. r²SCAN at 500 eV (PAW, Γ point, dipole correction) then relaxed it for up to 12 steps, towards 0.12 eV/Å. Atoms tagged 0 stayed where the potentials put them, and those tagged 2 moved as one body. The undoped stacks' and crystalline oxides' values were calculated beforehand in the DFT code, with the same PAW files. A threshold shift is the vacuum step of a blank, which is the same stack with a layer of HfO₂, less this stack's.", "check_against_measurements": "This method missed its check: for six elements, differences between mean shifts were 0.32 V off, where 0.25 was allowed and predicting no change gives 0.44. That supports a large change's direction, and not its size. The other quantities are unchecked. No measured shift was compared for Mo. No measured shift was compared for Zr.", "limits": "There is no silicon channel, gate metal or fixed charge, and the layer was put at the interface by hand. The potentials have no explicit long-range electrostatics. PET-MAD's energies favour large dipoles more than r²SCAN's do, so it probably exaggerates differences between layers. The slab's free faces can set its gap. The melt's height is fixed by an assumed volume for each oxide, which the added thickness mostly repeats.", "note": "This is one small glass. Its step scatters from glass to glass by 0.6 to 1.2 V, depending on the layer, so only the mean of many is a prediction. A state's shares are as the DFT code divides it among the atoms, and another division would give other shares.", "zero_of_the_shifts": "The blank only adds HfO₂ to HfO₂, which should shift nothing, yet its vacuum step lies 0.26 ± 0.05 V from that of the stack with no layer, for an unknown cause. So the zero of these shifts is unsure by about that much, and those from the blank were mostly more negative than the measured ones. This layer's mean shift is negative from the blank and positive from the stack with no layer, so the calculation doesn't show which way it moves a threshold.", "threshold_shift_of_all_cells_V": {"mean": -0.153, "standard_error": 0.071, "cells": 123, "mean_from_the_stack_with_no_layer": 0.115}, "r2SCAN": {"vacuum_step_hafnia_less_silica_eV": -1.968, "slab_gap_eV": 1.942, "highest_filled_state_shares": {"Si": 0.04, "O": 0.96, "Hf": 0.0, "Mo": 0.0, "Zr": 0.0}, "lowest_empty_state_shares": {"Si": 0.0, "O": 0.38, "Hf": 0.04, "Mo": 0.57, "Zr": 0.01}, "threshold_shift_V": 0.564, "largest_force_left_eV_per_angstrom": 0.112, "dopants": {"Mo": {"effective_coordination_number": 4.34, "oxygen_bond_angstrom": 1.816, "share_of_its_oxygens_on_Si": 0.0, "share_of_its_oxygens_on_Hf": 0.67}, "Zr": {"effective_coordination_number": 4.87, "oxygen_bond_angstrom": 2.057, "share_of_its_oxygens_on_Si": 0.2, "share_of_its_oxygens_on_Hf": 0.6}}, "Si_O_Si_bridges": 45, "oxygens_on_one_Si": 6, "O_O_bonds": 0}, "structure_from_the_learned_potentials": {"cell_angstrom": [10.5, 10.5, 30.0], "elements": "Si O Si O O Si Si O Si O O O O Si O Si O O O O Si O Si O O Si Si Si O O O O Si O O Si O O O Si O O O Si O Si O O O O O O O Si Si O O O O O O O Si Si Si O Si O O Si O O O Hf O O O Hf Hf O Hf O O O O O O O O O O Hf O O O Hf O O O Hf O O O O O Hf O O O Hf O Hf O Hf Hf O Hf O O O O O Hf Hf O Hf Hf O O O Hf O Hf Hf O O Hf O O O Hf O Hf Hf Mo O O O O O O O Mo O Zr O Zr Mo O Zr Mo O O O O O O O O Zr O O", "tags": "0000110001101111111110100001111010101101010011010100110011100000000011001221112122121221222111111121221122212212212212111222111122122112212221111111111111111111111111111111", "positions_angstrom": [[4.75, 7.036, 8.719], [2.42, 5.132, 5.973], [0.911, 1.338, 6.238], [9.968, 1.146, 5.469], [8.364, 1.116, 12.079], [7.149, 5.486, 9.393], [4.015, 5.354, 6.35], [6.361, 6.863, 8.929], [9.177, 10.267, 5.902], [10.153, 8.148, 9.799], [4.48, 0.286, 9.2], [8.077, 5.046, 8.071], [10.302, 4.855, 15.188], [4.38, 0.882, 11.969], [6.054, 4.418, 10.044], [9.49, 8.667, 11.201], [3.479, 4.634, 10.301], [9.486, 7.37, 12.16], [4.568, 2.354, 11.18], [2.112, 8.983, 9.327], [2.041, 4.718, 9.49], [4.184, 5.686, 7.959], [3.595, 9.491, 9.867], [8.884, 2.545, 8.183], [4.571, 6.675, 5.562], [6.017, 2.934, 6.325], [1.333, 4.062, 6.566], [7.264, 0.255, 11.239], [1.472, 7.783, 14.275], [7.872, 5.751, 13.373], [3.394, 10.247, 11.316], [9.097, 10.41, 7.542], [0.603, 3.7, 11.996], [2.568, 8.235, 5.581], [5.45, 1.254, 16.052], [8.727, 3.839, 7.21], [7.978, 9.301, 10.951], [6.977, 1.104, 9.861], [7.56, 3.459, 6.121], [8.808, 5.89, 12.08], [10.188, 4.301, 6.573], [3.834, 1.148, 13.455], [1.618, 2.688, 5.732], [0.97, 7.788, 8.934], [1.559, 6.284, 9.228], [9.908, 0.907, 11.592], [4.386, 8.223, 7.658], [9.81, 4.625, 12.225], [6.209, 0.022, 7.577], [9.864, 0.89, 9.974], [0.701, 8.116, 7.399], [10.209, 9.089, 5.381], [1.018, 3.956, 10.466], [5.477, 4.247, 14.159], [6.171, 10.5, 5.947], [0.667, 1.459, 7.837], [8.137, 5.826, 10.609], [5.134, 4.537, 12.566], [4.309, 7.962, 10.027], [5.818, 1.536, 5.486], [7.659, 10.104, 5.371], [1.819, 3.884, 8.088], [4.148, 8.184, 6.036], [5.887, 1.155, 8.687], [1.2, 8.951, 6.095], [4.926, 4.071, 5.933], [9.696, 1.158, 8.427], [5.078, 9.391, 5.446], [1.74, 4.104, 13.068], [4.806, 3.978, 11.044], [1.77, 10.483, 6.107], [5.759, 2.565, 7.896], [4.154, 7.475, 20.199], [4.22, 2.517, 24.204], [0.219, 9.521, 22.616], [7.79, 3.857, 16.827], [3.633, 4.624, 17.928], [5.258, 9.35, 20.461], [6.886, 7.767, 23.101], [9.385, 7.697, 20.62], [4.222, 6.016, 24.203], [3.076, 0.768, 24.626], [8.466, 8.903, 18.169], [5.518, 7.765, 24.574], [9.332, 5.668, 18.731], [0.222, 6.019, 22.616], [5.47, 9.52, 22.618], [9.054, 2.545, 19.073], [0.267, 4.267, 24.571], [7.996, 2.517, 22.813], [7.998, 6.017, 22.811], [7.324, 2.08, 15.946], [6.562, 7.802, 20.956], [6.004, 9.972, 18.679], [3.929, 7.829, 17.575], [5.548, 6.097, 20.512], [6.949, 9.749, 15.671], [1.295, 0.917, 20.857], [8.326, 4.267, 24.624], [10.404, 6.003, 20.407], [5.467, 2.518, 22.617], [3.078, 7.768, 24.625], [4.07, 4.499, 20.538], [1.37, 2.901, 18.874], [0.216, 2.516, 22.613], [9.471, 2.516, 24.2], [3.075, 4.268, 24.629], [1.383, 0.453, 14.964], [5.517, 4.266, 24.573], [9.474, 9.516, 24.204], [6.254, 0.762, 20.919], [9.471, 6.016, 24.201], [0.27, 0.768, 24.573], [8.018, 4.274, 19.034], [1.634, 4.267, 23.1], [2.748, 9.518, 22.814], [8.352, 5.095, 15.182], [5.47, 6.017, 22.616], [8.207, 0.87, 17.24], [9.268, 1.812, 15.104], [6.262, 7.831, 16.865], [8.328, 0.769, 24.628], [4.222, 9.517, 24.203], [6.884, 0.767, 23.102], [9.177, 0.495, 20.509], [2.226, 0.785, 18.862], [5.135, 9.712, 16.808], [6.653, 4.287, 20.901], [2.745, 2.518, 22.815], [2.749, 6.016, 22.814], [5.325, 2.65, 20.502], [5.518, 0.769, 24.575], [1.634, 0.766, 23.099], [2.455, 8.001, 19.096], [1.442, 7.784, 20.938], [7.996, 9.518, 22.82], [1.636, 7.767, 23.1], [3.597, 2.243, 19.596], [8.327, 7.764, 24.627], [0.269, 7.768, 24.572], [6.884, 4.267, 23.1], [1.403, 4.179, 20.979], [10.373, 9.356, 20.598], [10.455, 2.566, 20.52], [2.498, 7.861, 15.615], [1.458, 8.021, 17.03], [6.51, 2.519, 18.931], [6.88, 3.388, 14.366], [0.503, 0.947, 17.489], [3.446, 9.833, 19.732], [10.339, 9.87, 11.935], [1.76, 5.891, 19.15], [8.093, 8.587, 16.52], [6.17, 5.594, 18.625], [1.752, 4.516, 14.986], [5.872, 0.193, 12.035], [7.73, 0.846, 19.127], [10.413, 0.627, 15.868], [4.169, 3.544, 14.831], [5.075, 6.198, 16.979], [2.641, 4.19, 19.33], [8.518, 6.917, 16.014], [1.066, 9.502, 19.003], [3.107, 6.085, 15.668], [5.842, 5.504, 15.209], [9.33, 4.295, 20.831], [9.625, 9.476, 15.728], [3.347, 0.415, 17.191], [0.308, 2.1, 12.172], [3.463, 1.62, 15.324], [3.827, 9.084, 15.273], [1.932, 2.84, 15.885]]}, "structure_after_r2SCAN": {"cell_angstrom": [10.5, 10.5, 30.0], "elements": "Si O Si O O Si Si O Si O O O O Si O Si O O O O Si O Si O O Si Si Si O O O O Si O O Si O O O Si O O O Si O Si O O O O O O O Si Si O O O O O O O Si Si Si O Si O O Si O O O Hf O O O Hf Hf O Hf O O O O O O O O O O Hf O O O Hf O O O Hf O O O O O Hf O O O Hf O Hf O Hf Hf O Hf O O O O O Hf Hf O Hf Hf O O O Hf O Hf Hf O O Hf O O O Hf O Hf Hf Mo O O O O O O O Mo O Zr O Zr Mo O Zr Mo O O O O O O O O Zr O O", "tags": "0000110001101111111110100001111010101101010011010100110011100000000011001221112122121221222111111121221122212212212212111222111122122112212221111111111111111111111111111111", "positions_angstrom": [[4.75, 7.036, 8.719], [2.42, 5.132, 5.973], [0.911, 1.338, 6.238], [9.968, 1.146, 5.469], [8.329, 1.09, 12.071], [7.132, 5.482, 9.362], [4.015, 5.354, 6.35], [6.361, 6.863, 8.929], [9.177, 10.267, 5.902], [10.161, 8.152, 9.815], [4.487, 0.262, 9.194], [8.077, 5.046, 8.071], [10.128, 4.87, 15.116], [4.34, 0.899, 11.858], [6.021, 4.43, 10.003], [9.466, 8.649, 11.201], [3.413, 4.613, 10.245], [9.442, 7.348, 12.159], [4.572, 2.337, 11.029], [2.114, 8.97, 9.3], [1.979, 4.72, 9.473], [4.184, 5.686, 7.959], [3.591, 9.468, 9.837], [8.884, 2.545, 8.183], [4.571, 6.675, 5.562], [6.017, 2.934, 6.325], [1.333, 4.062, 6.566], [7.234, 0.234, 11.226], [1.196, 7.855, 13.992], [7.748, 5.738, 13.279], [3.365, 10.224, 11.275], [9.097, 10.41, 7.542], [0.506, 3.695, 11.949], [2.568, 8.235, 5.581], [5.169, 1.234, 15.842], [8.727, 3.839, 7.21], [7.948, 9.276, 10.959], [6.982, 1.086, 9.85], [7.56, 3.459, 6.121], [8.742, 5.884, 12.038], [10.188, 4.301, 6.573], [3.712, 1.267, 13.285], [1.618, 2.688, 5.732], [0.97, 7.788, 8.934], [1.529, 6.283, 9.218], [9.871, 0.886, 11.581], [4.386, 8.223, 7.658], [9.696, 4.585, 12.192], [6.209, 0.022, 7.577], [9.846, 0.865, 9.97], [0.701, 8.116, 7.399], [10.209, 9.089, 5.381], [0.93, 3.972, 10.431], [5.24, 4.263, 14.032], [6.171, 10.5, 5.947], [0.667, 1.459, 7.837], [8.125, 5.837, 10.56], [4.933, 4.554, 12.458], [4.293, 7.938, 10.028], [5.818, 1.536, 5.486], [7.659, 10.104, 5.371], [1.819, 3.884, 8.088], [4.148, 8.184, 6.036], [5.887, 1.155, 8.687], [1.2, 8.951, 6.095], [4.926, 4.071, 5.933], [9.696, 1.158, 8.427], [5.078, 9.391, 5.446], [1.624, 4.136, 13.022], [4.744, 3.968, 10.94], [1.77, 10.483, 6.107], [5.759, 2.565, 7.896], [3.751, 7.496, 19.875], [3.757, 2.554, 23.902], [-0.243, 9.558, 22.313], [7.501, 3.808, 16.618], [3.167, 4.702, 17.604], [4.848, 9.378, 20.17], [6.423, 7.804, 22.799], [8.964, 7.718, 20.335], [3.759, 6.053, 23.9], [2.614, 0.805, 24.323], [8.141, 8.958, 17.958], [5.056, 7.802, 24.271], [8.928, 5.683, 18.42], [-0.241, 6.056, 22.313], [5.007, 9.556, 22.315], [8.65, 2.55, 18.816], [-0.196, 4.304, 24.268], [7.533, 2.554, 22.51], [7.535, 6.054, 22.508], [7.034, 2.043, 15.685], [6.139, 7.828, 20.666], [5.641, 9.982, 18.421], [3.605, 7.912, 17.284], [5.133, 6.131, 20.216], [6.664, 9.749, 15.423], [0.89, 0.961, 20.557], [7.863, 4.304, 24.321], [9.987, 6.036, 20.096], [5.004, 2.555, 22.314], [2.615, 7.805, 24.322], [3.649, 4.546, 20.227], [0.959, 2.958, 18.582], [-0.246, 2.553, 22.31], [9.008, 2.553, 23.898], [2.612, 4.305, 24.326], [1.092, 0.472, 14.704], [5.054, 4.303, 24.27], [9.011, 9.553, 23.901], [5.83, 0.798, 20.636], [9.008, 6.053, 23.898], [-0.193, 0.805, 24.27], [7.62, 4.283, 18.769], [1.172, 4.304, 22.797], [2.285, 9.555, 22.511], [8.177, 5.086, 15.081], [5.007, 6.054, 22.314], [7.916, 0.869, 16.997], [8.982, 1.816, 14.836], [5.969, 7.848, 16.621], [7.865, 0.806, 24.325], [3.759, 9.554, 23.9], [6.422, 0.804, 22.8], [8.764, 0.507, 20.244], [1.857, 0.831, 18.57], [4.839, 9.708, 16.534], [6.221, 4.311, 20.618], [2.282, 2.555, 22.512], [2.286, 6.053, 22.511], [4.917, 2.682, 20.194], [5.055, 0.806, 24.272], [1.171, 0.804, 22.796], [2.059, 8.049, 18.778], [1.018, 7.827, 20.626], [7.534, 9.555, 22.517], [1.174, 7.804, 22.797], [3.186, 2.317, 19.29], [7.865, 7.801, 24.325], [-0.194, 7.806, 24.269], [6.421, 4.304, 22.797], [0.978, 4.231, 20.678], [9.959, 9.369, 20.278], [10.055, 2.601, 20.223], [2.207, 7.954, 15.331], [1.142, 8.025, 16.75], [6.107, 2.53, 18.644], [6.621, 3.38, 14.176], [0.174, 0.979, 17.216], [3.044, 9.865, 19.472], [10.3, 9.857, 11.947], [1.341, 5.938, 18.873], [7.804, 8.605, 16.305], [5.772, 5.59, 18.35], [1.585, 4.536, 14.927], [5.829, 0.208, 12.012], [7.345, 0.856, 18.855], [10.114, 0.629, 15.596], [3.939, 3.605, 14.771], [4.745, 6.245, 16.697], [2.226, 4.243, 19.035], [8.268, 6.931, 15.866], [0.677, 9.541, 18.701], [2.903, 6.206, 15.357], [5.639, 5.54, 15.023], [8.904, 4.334, 20.532], [9.341, 9.471, 15.489], [3.036, 0.435, 16.966], [0.255, 2.096, 12.15], [3.201, 1.627, 15.137], [3.511, 9.201, 14.993], [1.688, 2.812, 15.751]]}, "run_times": ["melt and quench of 2 cells with the learned potential PET-MAD, 64 runs (172 atoms): 2,144 to 6,633 s each on 4 vCPUs (AMD EPYC, Intel Xeon).", "r²SCAN relaxation, 127 runs (172 atoms): 118 to 975 s each on 16 vCPUs (AMD EPYC, Intel Xeon).", "HSE06 single point, 4 runs (172 atoms): 532 to 841 s each on 16 vCPUs (AMD EPYC)."]}